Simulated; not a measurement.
{"formula": "ErNi9In2", "space_group": "P4/mbm", "property": "magnetic ground state among collinear orders", "method": {"name": "r²SCAN", "program": "our DFT code", "known_error": "On metals of V to Ni other than oxides and halides in our tests, it told rightly whether a magnet has a net moment or is an antiferromagnet in 82 of 96, made strong magnets' net moments 14% too large on average, and gave moments to 13 of 22 that have no magnetic order. Its competing phases and elements may have used any of our builds. Put on one zero, their energies agreed within 0.13 meV per atom in nine of ten, but about one magnetic run in fifty ended in another state."}, "notes": ["The moments are spins alone, and a site's is that within a sphere whose radius is about 0.4 of its atom's shortest bond.", "A label such as Ni1 counts that element's sites, in the structure's order.", "Er is calculated as trivalent, with its 4f electrons held in the core, so their moment and levels are left out. Its PAW file is pslibrary's, regenerated with an added f projector that was set by agreement with VASP.", "Plain r²SCAN's moments in the antiferromagnetic metals that we tested were about right where the measured ones are large, but 1 to 2 μB too high where those are about 2 μB or less. Plain r²SCAN also gives moments, small or large, to many metals that have no magnetic order."], "caution": "Some of these results are doubtful; see the notes after them.", "values": {"magnetic_order_without_4f_moments": "antiferromagnetic", "kind_of_order_is_decided_in_this_method": true, "net_moment_without_4f_moments_μB_per_formula_unit": 0.0, "site_moments_without_4f_moments_μB": {"Ni1": [0.53, -0.53], "Ni2": [0.63, -0.63], "Ni3": [0.46, -0.46]}, "list_of_orders": [{"order": "the ground state's order (spins opposed in none of the Ni3–Ni3 pairs at 2.39 Å, all at 2.42 Å, none of the Ni1–Ni2 pairs at 2.45 Å, none of the Ni2–Ni2 pairs at 2.48 Å and none at 3.51 Å)", "energy_meV_per_magnetic_atom": -9.4}, {"order": "parallel spins", "energy_meV_per_magnetic_atom": 0}, {"order": "spins opposed in none of the Ni3–Ni3 pairs at 2.39 Å, all at 2.42 Å, none of the Ni1–Ni2 pairs at 2.45 Å, half of the Ni2–Ni2 pairs at 2.48 Å and all at 3.51 Å (0.4 μB on only 7/9 of the Ni)", "energy_meV_per_magnetic_atom": 7.4}]}, "structure": {"cell": {"a": 8.126, "c": 4.827}, "sites": [["Er", "2a", 0, 0, 0], ["Ni", "2c", 0, 0.5, 0.5], ["Ni", "8j", 0.0637, 0.2054, 0.5], ["Ni", "8k", 0.1764, 0.6764, 0.2516], ["In", "4g", 0.3751, 0.8751, 0]], "relaxed_in": "r²SCAN", "starting_structure": "a calculated one from the Materials Project"}, "ground_state": {"method": "r²SCAN", "program": "our DFT code", "energy_above_hull_meV_per_atom": 17}, "notes_on_the_results": {"notes": ["By their coarse meshes of k-points, the list's energies can be several meV off.", "Spins are parallel out to 2.40 Å, and opposed in all of the Ni3–Ni3 pairs at 2.43 Å and in none of the Ni2–Ni3 pairs at 2.44 Å. The spins form (001) layers 1.2 to 2.4 Å apart, three up and three down.", "This is the lowest state found from 84 collinear starts. The list's distances and energies, per Ni, are from rougher runs with fewer k-points, on the structure relaxed from parallel spins. With the two compared states relaxed and with the full k-points, this state lies 8.8 meV per Ni below parallel spins. The list leaves out further states, from +10.1 up."]}}